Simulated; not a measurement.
{"formula": "CsV5Se8", "space_group": "C2/m", "property": "electric field gradients and quadrupole couplings", "method": {"name": "r²SCAN", "program": "dft", "known_error": "In our tests on 74 crystals, none a known magnet or with a U, 83 quadrupole couplings lay typically 10% from the measured ones, but small ones can be far off, and in four salts with nearly degenerate d orbitals Fe's Mössbauer splittings were mostly 1.6 to 3 times too large."}, "notes": ["The gradients are for atoms at rest. Vzz is the tensor's principal value of largest size. A coupling is the size of eQVzz/h, for the isotope's tabulated quadrupole moment Q (Stone, IAEA, INDC(NDS)-0833, 2021). A site's number counts its element's sites in the structure's order.", "The gradients are those of the magnetic state, whose order, uneven filling of the orbitals or slight distortion can give a site a gradient or an asymmetry that the structure's symmetry forbids. Where it makes a site's atoms differ, the largest is given. An NQR line leaves out the hyperfine field of that order, which would split it.", "The remaining notes are on the crystal's structure and ground state.", "Without a U, r²SCAN can turn an insulating sulfide or selenide with moments into a metal, as r²SCAN did GaV₄S₈ in our tests, though most such metals had no gap in HSE06 either.", "r²SCAN can give a metal moments that are too large, or that the real one lacks, and can choose the wrong order.", "r²SCAN's large moments on V made several metals' volumes over 5% too large in our tests."], "caution": "Some of these results are doubtful; see the notes after them.", "structure": {"cell": {"a": 18.707, "b": 3.689, "c": 9.27, "beta": 103.65}, "sites": [["Cs", "2a", 0, 0, 0], ["V", "2d", 0, 0.5, 0.5], ["V", "4i", 0.1525, 0, 0.4959], ["V", "4i", 0.2063, 0, 0.8363], ["Se", "4i", 0.0713, 0, 0.6677], ["Se", "4i", 0.2605, 0, 0.3473], ["Se", "4i", 0.3321, 0, 0.0105], ["Se", "4i", 0.4101, 0, 0.6675]], "relaxed_in": "r²SCAN", "starting_structure": "a calculated one from the Materials Project"}, "values": {"sites": {"Cs": {"Vzz_1e21_V_per_m2": 9.47, "asymmetry": 0.39, "isotope": "133Cs", "quadrupole_coupling_size_MHz": 0.785, "highest_NQR_line_MHz": 0.166}, "V1": {"Vzz_1e21_V_per_m2": -2.12, "asymmetry": 0.23, "Vzz_axis": "at 76° to its shortest bond (to Se)", "isotope": "51V", "quadrupole_coupling_size_MHz": 2.67, "highest_NQR_line_MHz": 0.568}, "V2": {"Vzz_1e21_V_per_m2": 3.31, "asymmetry": 0.91, "Vzz_axis": "towards a neighbouring Se", "isotope": "51V", "quadrupole_coupling_size_MHz": 4.17, "highest_NQR_line_MHz": 0.813}, "V3": {"Vzz_1e21_V_per_m2": 3.97, "asymmetry": 0.64, "Vzz_axis": "at 54° to its shortest bond (to Se)", "isotope": "51V", "quadrupole_coupling_size_MHz": 5.0, "highest_NQR_line_MHz": 1.03}, "Se1": {"Vzz_1e21_V_per_m2": -6.44, "asymmetry": 0.25}, "Se2": {"Vzz_1e21_V_per_m2": -4.01, "asymmetry": 0.51}, "Se3": {"Vzz_1e21_V_per_m2": -5.87, "asymmetry": 0.61}, "Se4": {"Vzz_1e21_V_per_m2": 8.94, "asymmetry": 0.94}}}, "ground_state": {"method": "r²SCAN", "program": "dft", "energy_above_hull_meV_per_atom": 4, "magnetic_order": "ferromagnetic"}, "notes_on_the_results": {"notes": ["By Löwdin's projections, V1's d orbitals hold 3.72 electrons, and dxy + dx²−y² − (dxz + dyz)/2 − dz² is −0.13, with z along the axis of Vzz; V2's d orbitals hold 3.72 electrons, and dxy + dx²−y² − (dxz + dyz)/2 − dz² is +0.21, with z along the axis of Vzz; V3's d orbitals hold 3.68 electrons, and dxy + dx²−y² − (dxz + dyz)/2 − dz² is +0.30, with z along the axis of Vzz. These counts move charge from anions to cations, so they compare only between sites with like neighbours, and to about 0.03 electron. A positive imbalance makes Vzz more positive, but uneven p orbitals, which aren't counted, often outweigh it.", "At Cs, Se1, Se2, Se3 and Se4, a coarser mesh of k-points may change the gradient by up to a quarter, or by 0.04 × 10²¹ V/m² where it is small.", "Where the asymmetry is near 1, Vzz's sign and axis say little."]}, "run_times": {"this_property": ["r²SCAN single point with electric field gradients, 2 runs (14 atoms, spin-polarised): 84 s (360 k-points) and 2.5 min (648 k-points) on 16 vCPUs (AMD EPYC).", "r²SCAN single point (14 atoms, 480 k-points, spin-polarised): 2.4 min on 16 vCPUs (AMD EPYC).", "Together these used 1.7 vCPU-hours."]}}